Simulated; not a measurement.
{"formula": "LaCeH2Se2", "space_group": "P-6m2", "property": "band gap", "method": {"name": "HSE06, without phonons or spin–orbit coupling", "program": "dft", "known_error": "We have no test on such magnets, and in our tests on 44 magnetic insulators of 3d metals HSE06 missed the measured gap by 0.7 eV on average."}, "notes": ["Whether the gap is direct is judged in the zone of the magnetic cell, which is 4 times as large as the crystal's primitive cell and folds its bands.", "The remaining notes are on the crystal's structure and ground state.", "r²SCAN leaves the 4f electron of trivalent Ce at the Fermi level, which can make an insulator a metal. A partly filled 4f shell has several states in r²SCAN, and a calculation can end in one that is up to 0.1 eV per atom above the lowest.", "r²SCAN can choose the wrong magnetic order, or give one to a crystal that really has none."], "caution": "The crystal's structure or ground state is in some doubt; see the notes after the results.", "structure": {"cell": {"a": 4.093, "c": 8.038}, "sites": [["La", "1a", 0, 0, 0], ["Ce", "1d", "1/3", "2/3", 0.5], ["H", "1b", 0, 0, 0.5], ["H", "1c", "1/3", "2/3", 0], ["Se", "2i", "2/3", "1/3", 0.2524]], "relaxed_in": "r²SCAN", "starting_structure": "a calculated one from the Open Quantum Materials Database"}, "values": {"band_gap_eV": 2.61, "gap_type": "indirect", "least_direct_gap_eV": 2.68}, "ground_state": {"method": "r²SCAN", "program": "dft", "energy_above_hull_meV_per_atom": 1, "band_gap_eV": 0.73, "magnetic_order": "antiferromagnetic", "kind_of_order_is_decided_in_this_method": false}, "notes_on_the_results": {"notes": ["The remaining notes are on the crystal's structure and ground state.", "The magnetic order is undecided, since the states that were compared may fill their orbitals differently."]}, "run_times": {"this_property": ["HSE06 single point with band energies (24 atoms, 3×3×3 k-mesh, bands at 7 k-points, spin-polarised): 21 min on 16 vCPUs (Intel Xeon)."]}}